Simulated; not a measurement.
{"formula": "Tl5InI6", "space_group": "C2/m", "property": "Bader charges", "method": {"name": "r²SCAN+rVV10, with Bader's analysis of the density", "program": "our DFT code", "known_error": "In our tests on over 100 crystals, our DFT code's and VASP's mean charges of an element differed by 0.01 e in the median, and by about 0.3 e at most, in perchlorates, where our DFT code's match a calculation with all the electrons."}, "notes": ["A Bader charge is not an oxidation state: in a salt it's usually smaller, and in an alloy it also counts how the atoms share the space.", "Our own script averages the atoms' charges, and gives any maximum of the density on a bond between two like atoms of a non-metal or metalloid to those atoms.", "The values leave out spin–orbit coupling.", "The remaining notes are on the crystal's structure and ground state.", "Without spin–orbit coupling, the gap in r²SCAN+rVV10 of a halide of Tl or Pb is typically about 10% too narrow.", "With spin–orbit coupling a gap in r²SCAN+rVV10 is usually too narrow, so it needn't be nearer the real one than the gap without."], "values": {"mean_charges_e": {"Tl": 0.59, "In": 0.64, "I": -0.59}, "mean_basin_volumes_Å3": {"Tl": 33.7, "In": 32.4, "I": 50.2}}, "structure": {"cell": {"a": 8.503, "b": 14.725, "c": 8.502, "beta": 109.47}, "sites": [["Tl", "2a", 0, 0, 0], ["Tl", "4g", 0, 0.3321, 0], ["Tl", "4h", 0, 0.1662, 0.5], ["In", "2d", 0, 0.5, 0.5], ["I", "4i", 0.252, 0, 0.75], ["I", "8j", 0.2484, 0.3342, 0.7485]], "relaxed_in": "r²SCAN+rVV10", "starting_structure": "a calculated one from the Alexandria database"}, "ground_state": {"method": "r²SCAN+rVV10", "program": "our DFT code", "energy_above_hull_meV_per_atom": 27, "magnetic_order": "none"}, "run_times": {"this_property": ["Our DFT code, r²SCAN+rVV10 single point with Bader charges (12 atoms, 84 k-points): 24 s on 16 vCPUs (Intel Xeon)."]}}